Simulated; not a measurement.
{"material": "amorphous Al₂Si₂O₇ on Ge", "family": "amorphous insulators on silicon, germanium and other cubic channels", "design": {"channel": "Ge", "host": "Al", "guest": "Si", "share": 0.5, "nitrogen": 0}, "what": "band alignment of amorphous Al₂Si₂O₇ and Ge(001), as the mean of 10 stacks", "method": "A stack is periodic, with two abrupt interfaces on Ge(001), and has no native oxide, interlayer, hydrogen or fixed charge. The insulator has just enough extra anions to take the electrons of the faces' cut bonds. The insulator was melted and quenched between the faces by the learned potential PET-MAD, with every mass set to 25 u, under restraints that keep the channel whole, its back bonds free of anions, the anions apart and the film unpolarised. Then r²SCAN relaxed it for up to about eight steps at one k-point, with the channel's inner planes held, and lined up the two sides by the potentials at their atoms. The insulator's edges are medians over 6 cells of the glass alone, which PET-MAD quenched and r²SCAN relaxed. They are from PBE0 with 1/ε∞ of exact exchange, in one snapshot of PET-MAD's zero-point and 300 K vibrations. The channel's edges are HSE06's at r²SCAN's lattice, with the valence edge raised as spin–orbit coupling raises r²SCAN's. The code is our DFT code, but for the channel's lattice and spin–orbit shift and the glass's ε∞, which are VASP's. The optical permittivity is from r²SCAN in VASP.", "check_against_measurements": {"summary": "This method failed its check, against internal photoemission from one group on 12 channels and photoemission from seven groups on silicon. Between channels, a change in the insulator's conduction edge over the channel's valence edge was 0.68 eV off (root mean square), where 0.5 was allowed and predicting no change gives 0.70. A change of insulator was 0.69 eV off for electrons, against 0.64, and 0.87 for holes, against 0.92. Without silica, both were about twice as far off as predicting no change. Against internal photoemission, the conduction edges of insulators other than silica lay 0.5 eV too low on silicon, on average, and 0.5 eV too high on germanium. Barriers for holes were 0.7 eV too high on average, and Al₂O₃'s and HfO₂'s on silicon 0.9 to 2.3 eV too high. Nine of the alloy channels weren't compared, SiGe among them. The channel's gap, which the barrier for electrons subtracts, is unchecked, as are the density, the permittivity and the bonds.", "properties": {}}, "caveats": ["The potential feels no long-range field, and it sets where the ions near the interface end up, and so the interface's dipole. Melting eight pairs again in r²SCAN moved their mean barriers by up to 0.7 eV, and the standard errors leave that out.", "A stack has a gap if r²SCAN gives it over 0.3 eV at its one k-point. The others are averaged in, and the mean is unsound if they are the majority.", "By our own rule, a cell is partly crystallised if its cations' strongest Bragg peak is over half a perfect crystal's. Glassy ones have 0.15 to 0.4 of it, and some lie between.", "The hybrid's gaps of these glasses can miss those of real films by about 2 eV either way. Silica's is 9.9 eV against a measured 8.9 (Afanas'ev and Stesmans, 2000)."], "against_photoemission": "This very pair wasn't compared. In the check's Al₂O₃ on Ge, the insulator's conduction edge over the channel's valence edge is 0.58 eV above one group's measured value, and the barrier for holes is 0.48 eV above what follows from that group's gap of the insulator. This design may miss by another amount.", "percent_of_stacks_with_a_gap": 60.0, "channel_gap_ev": 0.618, "values": {"electron_barrier_ev": 4.314, "hole_barrier_ev": 3.623, "insulator_gap_ev": 8.554, "density_g_cm3": 2.375, "optical_permittivity": 2.264}, "standard_errors_of_sampling": {"electron_barrier_ev": 0.156, "hole_barrier_ev": 0.161, "insulator_gap_ev": 0.087, "density_g_cm3": 0.045, "optical_permittivity": 0.028}, "standard_deviation_between_stacks_ev": 0.479, "with_the_glass_edges_from": {"r2scan": {"electron_barrier_ev": 3.209, "hole_barrier_ev": 1.152}, "hse06": {"electron_barrier_ev": 3.446, "hole_barrier_ev": 2.021}, "dielectric_dependent_pbe0_at_rest": {"electron_barrier_ev": 4.436, "hole_barrier_ev": 3.724}}, "partly_crystallised_but_counted_with_the_rest": {"stacks": "0 of 10", "cells_of_the_glass": "0 of 6"}, "definitions": "The barrier for holes is the channel's valence edge less the insulator's, and that for electrons is the insulator's conduction edge less the channel's. By our own rule, the glass's valence edge passes over one filled level for every 20 anions, which in oxides usually puts it 0.2 to 0.7 eV under the highest, and with nitrogen can put it further. Its conduction edge passes over up to as many empty levels that are spread over fewer than ten atoms.", "run_times": ["r²SCAN and HSE06 on the channel's crystal in our DFT code (8 atoms): 44 s on 16 vCPUs (Intel Xeon).", "melt, quench and vibrations of the glass with PET-MAD, 6 runs (121 atoms): 1,973 to 2,787 s each on 4 vCPUs (AMD EPYC).", "r²SCAN relaxation of the glass in our DFT code, 6 runs (121 atoms): 88 to 274 s each on 16 vCPUs (AMD EPYC).", "levels of the glass in our DFT code, once with HSE06 and twice with dielectric-dependent PBE0, 6 runs (121 atoms): 221 to 248 s each on 16 vCPUs (AMD EPYC).", "melt and quench of the insulator on the channel with PET-MAD, 10 runs (247 atoms): 1,041 to 1,520 s each on 16 vCPUs (AMD EPYC, Intel Xeon).", "r²SCAN relaxation of the stack in our DFT code, 10 runs (247 atoms): 175 to 383 s each on 16 vCPUs (AMD EPYC, Intel Xeon)."]}